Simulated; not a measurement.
{"formula": "BaPbF6", "space_group": "R-3m", "property": "Bader charges", "method": {"name": "r²SCAN, with Bader's analysis of the density", "program": "our DFT code", "known_error": "In our tests on over 100 crystals, our DFT code's and VASP's mean charges of an element differed by 0.01 e in the median, and by about 0.3 e at most, in perchlorates, where our DFT code's match a calculation with all the electrons."}, "notes": ["A Bader charge is not an oxidation state: in a salt it's usually smaller, and in an alloy it also counts how the atoms share the space.", "Our own script averages the atoms' charges, and gives any maximum of the density on a bond between two like atoms of a non-metal or metalloid to those atoms.", "The values leave out spin–orbit coupling.", "The remaining notes are on the crystal's structure and ground state.", "A real form can lie above another if it is made at high pressure or temperature. DFT can also misrank two forms, as r²SCAN puts rutile above anatase, and hcp Co above bcc.", "The gap of a halide in r²SCAN is typically 25 to 35% too narrow, by our tests."], "caution": "The crystal's structure or ground state is in some doubt; see the notes after the results.", "structure": {"cell": {"a": 7.607, "c": 7.592}, "sites": [["Ba", "3a", 0, 0, 0], ["Pb", "3b", 0, 0, 0.5], ["F", "18h", 0.1213, 0.8787, 0.674]], "relaxed_in": "r²SCAN", "starting_structure": "a calculated one from the Materials Project"}, "values": {"mean_charges_e": {"Ba": 1.79, "Pb": 2.49, "F": -0.71}, "mean_basin_volumes_Å3": {"Ba": 23.6, "Pb": 13.1, "F": 15.0}}, "ground_state": {"method": "r²SCAN", "program": "our DFT code", "energy_above_hull_meV_per_atom": 12, "magnetic_order": "none"}, "notes_on_the_results": {"notes": ["The remaining notes are on the crystal's structure and ground state.", "The crystal lies 12 meV per atom above another structure of this formula, one built by analogy with a form of BaSnF₆, in space group R-3."]}, "run_times": {"this_property": ["Our DFT code, r²SCAN single point with Bader charges (8 atoms, 320 k-points): 8 s on 4 vCPUs (AMD EPYC)."]}}